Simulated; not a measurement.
{"formula": "Fr2KMoF6", "space_group": "Fm-3m", "property": "refractive index and optical absorption", "method": {"name": "r²SCAN+U by independent particles, moved to HSE06's gap, without excitons, local fields, phonons or spin–orbit coupling", "program": "dft", "known_error": "We have no test on magnets, and in our tests on 54 other crystals with direct gaps over 1.2 eV, it missed the refractive index measured below the gap by 3% on average."}, "notes": ["In a magnet one shift for all transitions is crude, and those within an ion's own shell, which colour many such crystals, are missing.", "Spin–orbit coupling, which is left out, may change the gap and this spectrum.", "The onsets share the error of HSE06's gap. In our one test on a magnet of a 4d or 5d metal HSE06's gap was about 2 eV wider than the measured one, and in 44 magnetic insulators of 3d metals it missed by 0.7 eV on average.", "The remaining notes are on the crystal's structure and ground state.", "Nearly all the compounds of Fr from which the hull is built are copies of like elements' compounds, so a missing competing phase is likelier than usual.", "The gap in r²SCAN+U may be too narrow, but a U on Mo or W can also open a gap in a crystal that is really a metal.", "r²SCAN+U can choose the wrong magnetic order, or give one to a crystal that really has none."], "caution": "The crystal's structure or ground state is in some doubt; see the notes after the results.", "structure": {"cell": {"a": 9.303}, "sites": [["Fr", "8c", 0.25, 0.25, 0.25], ["K", "4a", 0, 0, 0], ["Mo", "4b", 0.5, 0.5, 0.5], ["F", "24e", 0.2773, 0, 0]], "relaxed_in": "r²SCAN+U (U = 2.7 eV on Mo)", "starting_structure": "a guess, made by putting other elements into another crystal's structure, with its cell estimated from like compounds, by learned potentials and a fit to DFT's volumes"}, "values": {"refractive_index_at_long_wavelengths": 1.6, "electronic_permittivity": 2.56, "refractive_index_at_589_nm": 1.61, "abbe_number": 64, "onset_of_direct_absorption_at_1_per_μm_eV": 7.27, "onset_above_band_gap_eV": 3.24, "onset_of_direct_absorption_at_10_per_μm_eV": 8.11, "direct_absorption_at_589_nm_per_μm": 0, "efficiency_of_an_ideal_solar_cell_0.5_μm_thick_by_direct_absorption_percent": 0.0}, "ground_state": {"method": "r²SCAN+U", "program": "dft", "energy_above_hull_meV_per_atom": 0, "magnetic_order": "ferromagnetic", "kind_of_order_is_decided_in_this_method": false}, "notes_on_the_results": {"notes": ["Every transition is moved down by 0.10 eV, which makes the least direct gap 4.11 eV, as in HSE06. The band gap in HSE06 is 4.02 eV, and without phonons nothing is absorbed between the two.", "The transition across r²SCAN+U's least direct gap, at Γ, is forbidden or nearly so: its Kane energy 2|p|²/m is under 0.01 eV. No transition at that point up to 3.0 eV higher has a mean Kane energy of 1 eV.", "Direct absorption that is under 1 per μm, but can still matter in a thick piece, begins at the least direct gap of 4.11 eV.", "Up to 11 eV, the mean ε₂, smoothed by 0.1 eV, has peaks of 2.4 at 8.6 eV, 3.1 at 9.5 eV and 3.3 at 10.6 eV.", "The remaining notes are on the crystal's structure and ground state.", "The magnetic order is undecided, since the lowest states are too close to rank with confidence.", "The gap depends on the order: in r²SCAN+U and on the same k-points, another state, with opposed spins and no net moment, has a gap that is 0.08 eV wider."]}, "run_times": {"this_property": ["HSE06 single point with band energies (10 atoms, 3×3×3 k-mesh, bands at 3 k-points, spin-polarised): 20 s on 16 vCPUs (Intel Xeon).", "PBEsol+U single point (10 atoms, 16 k-points, spin-polarised): 3 s on 4 vCPUs (AMD EPYC).", "HSE06 single point (10 atoms, 3×3×3 k-mesh, spin-polarised): 22 s on 16 vCPUs (AMD EPYC).", "r²SCAN+U single point with independent-particle optics, 2 runs (10 atoms, 6×6×6 k-mesh, spin-polarised): 30 s (1 k-point for the optics, 26 empty bands) and 3.7 min (45 empty bands, k·p interpolation between the k-points) on 4 vCPUs (Intel Xeon).", "Together these used 28 vCPU-minutes."]}}